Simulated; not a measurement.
{"material": "amorphous Ga₈₇Sn₁₃ oxide", "family": "amorphous oxide semiconductors", "design": {"base": "Ga", "second": "Sn", "second_percent": 13, "third": null, "third_percent": 0, "fourth": null, "fourth_percent": 0}, "nominal_atomic_percent": {"Ga": 33.92, "O": 61.01, "Sn": 5.07}, "method": "One cell of this glass, which learned potentials quenched from the melt and DFT then relaxed. One cell's values scatter about the glass's. Springs kept the hot anions from pairing. So fast a quench leaves more disorder than a real glass has, and the composition may really crystallise or unmix. VASP then calculated the cells in r²SCAN+rVV10 at one k-point, without spin. A cell counts as relaxed if no force is over 0.15 eV/Å. A learned potential proposes how the ions follow a strain or a field, and directions in which it slides are pinned. That can leave one cell's modulus a fifth too high. The moduli are Voigt's averages, an upper bound. Neighbours are counted within 1.32 times the cation's usual distance to its three nearest anions, and their means are over the cations. The mean bond length averages each kind of bond's median. The formation energy is from the elements' crystals and molecules, whose runs had their own cutoff and k-meshes, with no correction. The electrons' responses are plain r²SCAN's. The spectrum is of independent electrons on a finer mesh, with the empty bands raised by HSE06's shift. Tauc's line is fitted where α is 30,000 to 200,000 per cm, and no gap is given where it ends well below the cells' lowest transitions. The index is at 633 nm, from ε∞ in a finite field, with that spectrum's dispersion.", "check_against_measurements": {"summary": "Against measurements on dense films and bulk glasses of oxides and oxynitrides, this method's mean error, and its root-mean-square error in a change, were: density 1% low and 5% (45 cases); Young's modulus 18% low and 21% (29 cases); index 1% high and 3% (34 cases); dielectric constant κ 3% low and 37% (76 cases); Tauc gap 13% low and 23% (31 cases, and 1 with no value). Over amorphous materials of all sorts, they were 1% high and 2% for 50 bond lengths, and 1% high and 13% for 53 coordination numbers. No formation energy or thermal conductivity was compared.", "properties": {"density": {"bar": "met", "least_change_taken_as_resolved": "12%"}, "Young's modulus": {"bar": "missed, with an error in a change of 21% (23% among films), against a bar of 11% and 64% for predicting no change", "least_change_taken_as_resolved": "26%"}, "refractive index": {"bar": "missed, with an error in a change of 4.1% among films, against a bar of 3.5% and 19% for predicting no change", "least_change_taken_as_resolved": "7%"}, "dielectric constant κ": {"bar": "missed, with an error in a change of 37% (45% among films), against a bar of 15% and 90% for predicting no change", "least_change_taken_as_resolved": "57%"}, "mean bond length": {"bar": "missed, with an error in a change of 2.7% among films, against a bar of 2% and 22% for predicting no change", "least_change_taken_as_resolved": "4%"}, "mean coordination number": {"bar": "missed, with an error in a change of 13% (15% among films), against a bar of 10% and 69% for predicting no change", "least_change_taken_as_resolved": "17%"}}}, "atoms_in_the_cell": {"Ga": 34, "O": 61, "Sn": 5}, "density_g_per_cm3": 5.457, "youngs_modulus_gpa": 115.759, "mean_coordination": 4.846, "mean_bond_length_angstrom": 1.92, "formation_energy_ev_per_atom": -1.964, "bulk_modulus_gpa": 117.959, "shear_modulus_gpa": 43.309, "failures": [], "structure_from_the_learned_potential": {"cubic_cell_side_angstrom": 10.65, "positions_angstrom": {"Ga": [[0.839, 4.006, 2.034], [7.499, 5.855, 8.717], [2.331, 8.139, 7.202], [6.236, 9.067, 1.206], [2.596, 6.499, 4.069], [1.2, 0.424, 6.872], [9.051, 7.625, 0.214], [8.196, 5.051, 2.407], [5.934, 5.994, 0.913], [0.485, 2.79, 9.448], [0.689, 8.285, 2.169], [9.466, 2.413, 2.993], [9.346, 2.765, 6.658], [6.774, 2.19, 4.532], [4.351, 10.598, 7.678], [5.071, 1.164, 10.291], [3.139, 2.673, 7.997], [5.899, 9.532, 4.509], [7.804, 2.392, 8.94], [5.715, 3.972, 7.032], [4.139, 5.69, 9.257], [3.597, 2.2, 5.318], [2.664, 9.762, 4.41], [8.444, 0.283, 6.09], [1.309, 4.602, 6.595], [6.116, 5.914, 4.426], [3.184, 7.811, 0.867], [7.237, 1.897, 1.306], [7.456, 9.897, 9.074], [2.367, 0.458, 0.035], [4.548, 1.035, 2.543], [9.869, 10.546, 0.019], [8.63, 9.906, 2.888], [10.524, 8.777, 4.894]], "O": [[9.761, 9.282, 1.5], [5.177, 9.479, 6.442], [6.073, 2.151, 2.773], [2.423, 0.659, 5.428], [9.102, 9.896, 4.627], [8.358, 3.35, 1.694], [8.63, 0.908, 2.101], [2.782, 8.107, 5.318], [3.893, 7.085, 7.827], [5.527, 3.231, 5.343], [7.976, 5.574, 4.223], [6.459, 2.422, 10.311], [5.912, 6.093, 9.693], [2.416, 7.574, 2.533], [5.011, 7.701, 1.148], [2.646, 9.865, 7.824], [5.694, 10.48, 9.014], [1.426, 1.934, 8.033], [2.237, 9.364, 0.57], [6.007, 7.732, 4.865], [0.147, 7.01, 0.727], [9.529, 3.03, 8.648], [4.219, 5.627, 4.145], [2.77, 6.492, 10.252], [0.519, 9.282, 6.601], [1.043, 9.622, 3.577], [8.364, 0.708, 9.912], [10.31, 7.474, 3.549], [6.976, 9.133, 2.875], [7.307, 7.481, 7.868], [0.545, 2.32, 2.609], [6.149, 5.108, 2.646], [4.33, 10.174, 3.617], [7.466, 8.72, 10.536], [4.346, 4.061, 8.368], [7.723, 1.84, 7.108], [4.507, 4.736, 0.74], [10.165, 1.132, 6.341], [0.949, 7.216, 8.131], [7.222, 4.128, 8.138], [3.65, 2.465, 3.501], [3.507, 1.214, 9.303], [10.156, 4.327, 6.156], [9.551, 7.359, 5.983], [10.041, 4.796, 2.96], [1.292, 5.889, 5.259], [0.625, 1.086, 10.474], [0.657, 4.13, 0.156], [8.569, 2.569, 4.614], [5.82, 0.208, 1.115], [6.84, 0.401, 4.998], [3.596, 1.433, 1.048], [8.378, 9.706, 7.481], [9.257, 6.419, 9.222], [1.434, 4.52, 8.447], [2.705, 3.507, 6.245], [9.88, 8.985, 9.61], [2.255, 4.905, 2.694], [7.853, 6.362, 1.111], [4.394, 1.656, 6.965], [5.918, 5.65, 6.31]], "Sn": [[5.599, 7.565, 6.848], [9.725, 8.122, 7.793], [4.15, 4.246, 2.635], [0.826, 5.956, 9.774], [9.914, 5.825, 4.716]]}}, "structure_relaxed_by_dft": {"cubic_cell_side_angstrom": 10.623, "positions_angstrom": {"Ga": [[0.852, 3.992, 2.032], [7.5, 5.833, 8.699], [2.328, 8.104, 7.192], [6.218, 9.049, 1.197], [2.604, 6.477, 4.058], [1.196, 0.417, 6.859], [9.043, 7.615, 0.227], [8.179, 5.027, 2.391], [5.927, 5.987, 0.905], [0.476, 2.776, 9.433], [0.699, 8.269, 2.159], [9.463, 2.407, 2.974], [9.322, 2.766, 6.641], [6.762, 2.203, 4.506], [4.34, 10.579, 7.655], [5.037, 1.183, 10.263], [3.115, 2.681, 7.982], [5.882, 9.494, 4.498], [7.774, 2.396, 8.92], [5.694, 3.931, 7.024], [4.13, 5.651, 9.271], [3.587, 2.204, 5.3], [2.659, 9.728, 4.388], [8.41, 0.292, 6.071], [1.308, 4.615, 6.588], [6.1, 5.869, 4.433], [3.17, 7.793, 0.865], [7.229, 1.883, 1.277], [7.427, 9.877, 9.045], [2.341, 0.469, 0.041], [4.543, 1.034, 2.533], [9.822, 10.531, 0.044], [8.606, 9.87, 2.888], [10.498, 8.748, 4.883]], "O": [[9.723, 9.235, 1.493], [5.185, 9.458, 6.429], [6.059, 2.181, 2.745], [2.431, 0.649, 5.422], [9.075, 9.871, 4.625], [8.364, 3.338, 1.648], [8.629, 0.894, 2.08], [2.785, 8.076, 5.306], [3.882, 7.058, 7.823], [5.51, 3.253, 5.302], [7.952, 5.54, 4.218], [6.415, 2.448, 10.279], [5.909, 6.103, 9.657], [2.434, 7.575, 2.547], [4.995, 7.68, 1.146], [2.639, 9.837, 7.81], [5.665, 10.454, 9.005], [1.403, 1.925, 8.011], [2.21, 9.347, 0.584], [5.993, 7.692, 4.858], [0.166, 6.983, 0.736], [9.501, 3.031, 8.624], [4.218, 5.585, 4.134], [2.748, 6.478, 10.231], [0.513, 9.248, 6.594], [1.029, 9.612, 3.559], [8.316, 0.726, 9.908], [10.284, 7.442, 3.531], [6.953, 9.095, 2.869], [7.321, 7.47, 7.851], [0.584, 2.295, 2.614], [6.141, 5.081, 2.617], [4.319, 10.137, 3.591], [7.447, 8.697, 10.501], [4.342, 4.037, 8.371], [7.682, 1.837, 7.084], [4.487, 4.725, 0.704], [10.138, 1.131, 6.325], [0.938, 7.174, 8.099], [7.209, 4.11, 8.126], [3.619, 2.455, 3.48], [3.469, 1.212, 9.271], [10.119, 4.346, 6.166], [9.51, 7.335, 5.968], [10.024, 4.766, 2.962], [1.286, 5.877, 5.232], [0.602, 1.101, 10.47], [0.645, 4.119, 0.163], [8.561, 2.578, 4.598], [5.807, 0.223, 1.115], [6.812, 0.41, 4.961], [3.574, 1.457, 1.044], [8.369, 9.697, 7.468], [9.261, 6.387, 9.206], [1.46, 4.502, 8.44], [2.698, 3.513, 6.23], [9.866, 8.974, 9.584], [2.273, 4.912, 2.66], [7.85, 6.349, 1.102], [4.405, 1.674, 6.95], [5.905, 5.627, 6.327]], "Sn": [[5.592, 7.541, 6.848], [9.691, 8.1, 7.774], [4.155, 4.219, 2.607], [0.818, 5.933, 9.754], [9.882, 5.808, 4.707]]}}, "run_times": ["melt and quench on the learned potential PET-MAD-S 1.6 (with VASP's single points, to correct its pressure), 5 runs (100 atoms): 2,048 to 2,510 s each on 16 vCPUs (AMD EPYC, Intel Xeon).", "r²SCAN+rVV10 relaxation in VASP, 6 runs (100 atoms): 845 to 2,020 s each on 16 vCPUs (AMD EPYC, Intel Xeon).", "r²SCAN response to a field in VASP, 4 runs (100 atoms): 1,281 to 2,639 s each on 16 vCPUs (AMD EPYC, Intel Xeon).", "r²SCAN+rVV10 force constants in VASP, 4 runs (100 atoms): 1,222 to 1,930 s each on 16 vCPUs (AMD EPYC, Intel Xeon).", "r²SCAN+rVV10 elastic constants in VASP, 6 runs (100 atoms): 2,298 to 2,984 s each on 16 vCPUs (AMD EPYC).", "HSE06 levels in VASP, 4 runs (100 atoms): 233 to 271 s each on 16 vCPUs (AMD EPYC, Intel Xeon).", "r²SCAN optical spectrum in VASP, 4 runs (100 atoms): 1,878 to 2,565 s each on 16 vCPUs (AMD EPYC).", "melt and quench on the learned potential PET-MAD-S 1.6 (100 atoms): 1,802 s on 16 vCPUs (Intel Xeon)."]}